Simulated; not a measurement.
{"material": "amorphous SiO₂/largely crystalline HfO₂ with an oxide layer of 75% Li and 25% Al", "family": "dipole layers between amorphous silica and largely crystalline hafnia", "design": {"dopant": "Al", "codopant": "Li", "share": 75}, "added_cations_1e14_per_cm2": {"Al": 1.81, "Li": 5.44}, "method": "Learned potentials made this structure. NEP89 quenched the two films, and PET-MAD relaxed them, and then, with every mass set to 25 u, melted the middle of the stack at 5000 K, held it at 3200 K for 4.5 ps, cooled it to 1400 K in 9 ps and then to 100 K, and relaxed it. r²SCAN at 500 eV (PAW, Γ point, dipole correction) then relaxed it for up to 12 steps, towards 0.12 eV/Å. Atoms tagged 0 stayed where the potentials put them, and those tagged 2 moved as one body. The undoped stacks' and crystalline oxides' values were calculated beforehand in the DFT code, with the same PAW files. A threshold shift is the vacuum step of a blank, which is the same stack with a layer of HfO₂, less this stack's.", "check_against_measurements": "This method missed its check: for six elements, differences between mean shifts were 0.32 V off, where 0.25 was allowed and predicting no change gives 0.44. That supports a large change's direction, and not its size. The other quantities are unchecked. Measured with Al alone, in other stacks: +40 mV for each 10¹⁴/cm² (Suarez-Segovia et al., IEEE Electron Device Letters), and +0.12 V for 0.56 nm of its oxide (Zheng et al., IEEE Transactions on Electron Devices, 2022). No measured shift was compared for Li.", "limits": "There is no silicon channel, gate metal or fixed charge, and the layer was put at the interface by hand. The potentials have no explicit long-range electrostatics. PET-MAD's energies favour large dipoles more than r²SCAN's do, so it probably exaggerates differences between layers. The slab's free faces can set its gap. The melt's height is fixed by an assumed volume for each oxide, which the added thickness mostly repeats.", "note": "This is one small glass. Its step scatters from glass to glass by 0.6 to 1.2 V, depending on the layer, so only the mean of many is a prediction. A state's shares are as the DFT code divides it among the atoms, and another division would give other shares.", "zero_of_the_shifts": "The blank only adds HfO₂ to HfO₂, which should shift nothing, yet its vacuum step lies 0.26 ± 0.05 V from that of the stack with no layer, for an unknown cause. So the zero of these shifts is unsure by about that much, and those from the blank were mostly more negative than the measured ones.", "threshold_shift_of_all_cells_V": {"mean": -0.633, "standard_error": 0.081, "cells": 126, "mean_from_the_stack_with_no_layer": -0.372}, "r2SCAN": {"vacuum_step_hafnia_less_silica_eV": 0.254, "slab_gap_eV": 3.619, "highest_filled_state_shares": {"Si": 0.0, "O": 0.96, "Hf": 0.04, "Li": 0.0, "Al": 0.0}, "lowest_empty_state_shares": {"Si": 0.35, "O": 0.63, "Hf": 0.0, "Li": 0.02, "Al": 0.0}, "threshold_shift_V": -1.106, "largest_force_left_eV_per_angstrom": 0.361, "dopants": {"Al": {"effective_coordination_number": 3.94, "oxygen_bond_angstrom": 1.752, "share_of_its_oxygens_on_Si": 0.25, "share_of_its_oxygens_on_Hf": 0.75}, "Li": {"effective_coordination_number": 3.14, "oxygen_bond_angstrom": 1.925, "share_of_its_oxygens_on_Si": 0.55, "share_of_its_oxygens_on_Hf": 0.8}}, "Si_O_Si_bridges": 41, "oxygens_on_one_Si": 14, "O_O_bonds": 0}, "structure_from_the_learned_potentials": {"cell_angstrom": [10.5, 10.5, 28.0], "elements": "Si O Si O O O O O O Si O O O O Si Si O Si O Si O O O O Si O Si Si O O Si O O Si Si Si O O O Si O Si O O O Si Si Si Si O O O O O O O O O O O Si Si O O Si O O Si O O O O O O O Hf Hf O O Hf O O O Hf O O Hf O Hf O O Hf O Hf O O Hf Hf O O Hf O O Hf O O O O Hf Hf Hf O O O O O Hf O Hf O O O O O O O O Hf Hf O O O Hf Hf Hf O O O O O O Hf Hf O O Li O Al Li Li Li O Li Al O Li O O", "tags": "00010100001101010001111001111001111101100101001000011001000111011110001111212111112121212121211111221211212122221112212222211211122122121222122211111111111111", "positions_angstrom": [[9.522, 5.212, 6.531], [1.116, 10.161, 7.741], [8.882, 2.516, 6.524], [2.305, 10.124, 12.552], [2.77, 6.05, 5.698], [8.321, 2.968, 12.412], [8.828, 3.955, 5.747], [6.67, 3.954, 9.097], [2.35, 8.626, 5.816], [1.227, 9.735, 6.152], [0.138, 3.742, 14.548], [1.656, 6.132, 19.03], [7.623, 1.512, 6.257], [4.405, 8.328, 10.128], [9.323, 7.994, 6.47], [3.432, 4.443, 9.252], [2.025, 3.406, 5.436], [4.542, 7.228, 8.981], [2.175, 1.933, 7.486], [2.984, 0.425, 11.342], [8.531, 0.908, 10.789], [0.768, 1.901, 9.582], [2.548, 2.012, 11.579], [5.944, 7.46, 8.163], [6.15, 8.318, 6.783], [4.573, 0.08, 11.408], [1.429, 10.424, 17.822], [10.382, 8.061, 9.474], [2.601, 0.178, 9.752], [8.635, 5.38, 7.898], [1.447, 2.0, 6.029], [6.724, 9.586, 10.247], [6.276, 2.156, 10.994], [5.214, 7.241, 13.309], [9.382, 4.021, 11.816], [1.45, 2.861, 10.712], [1.71, 0.561, 5.308], [4.28, 3.107, 9.565], [5.942, 5.786, 13.103], [3.375, 7.465, 6.266], [9.518, 6.581, 5.688], [7.549, 1.66, 11.871], [7.717, 8.217, 6.363], [4.299, 5.759, 9.626], [3.365, 7.484, 7.892], [2.111, 4.739, 6.412], [10.38, 5.352, 14.314], [8.258, 4.146, 8.874], [6.875, 0.624, 7.423], [3.033, 4.495, 7.708], [9.944, 7.774, 7.976], [5.66, 7.799, 14.747], [0.34, 3.273, 11.796], [5.924, 9.937, 6.875], [8.842, 2.826, 8.122], [9.357, 9.073, 10.147], [4.935, 7.755, 5.811], [0.576, 4.932, 6.91], [10.242, 9.147, 5.782], [0.98, 7.395, 10.289], [8.166, 10.147, 9.86], [5.814, 2.657, 9.547], [5.98, 1.523, 8.415], [5.854, 8.31, 12.265], [5.38, 9.226, 11.051], [8.994, 4.397, 10.287], [6.764, 6.988, 17.085], [1.67, 0.915, 8.639], [10.326, 1.927, 6.152], [8.086, 10.448, 8.268], [2.091, 4.237, 10.146], [9.061, 5.924, 15.114], [2.196, 8.623, 15.243], [8.344, 8.893, 18.579], [1.405, 4.686, 22.687], [3.05, 2.222, 18.467], [8.41, 6.131, 21.157], [2.76, 0.54, 17.033], [8.021, 1.209, 18.726], [8.409, 10.367, 17.202], [9.4, 6.108, 18.206], [1.529, 0.914, 19.108], [6.653, 2.296, 20.681], [0.584, 5.0, 17.769], [1.398, 2.243, 22.624], [6.158, 1.801, 16.645], [3.154, 3.539, 22.263], [8.357, 9.115, 15.481], [6.655, 3.546, 22.268], [4.292, 3.688, 17.935], [4.908, 9.937, 22.684], [5.048, 5.342, 17.13], [10.152, 7.538, 20.666], [2.594, 10.376, 14.564], [9.483, 3.771, 17.03], [1.46, 3.13, 17.502], [10.416, 2.257, 15.976], [6.108, 1.384, 14.729], [6.658, 10.265, 20.87], [8.411, 9.943, 22.681], [6.455, 2.446, 18.479], [3.158, 5.01, 20.872], [0.024, 0.313, 17.093], [6.393, 8.222, 18.679], [10.154, 10.265, 20.86], [3.994, 5.086, 15.192], [3.153, 2.288, 20.676], [6.492, 4.827, 15.659], [4.908, 0.88, 21.161], [10.158, 8.792, 22.25], [1.406, 0.877, 21.149], [10.146, 2.292, 20.67], [6.41, 9.594, 17.015], [4.509, 0.288, 14.682], [1.237, 1.327, 14.71], [8.406, 2.25, 22.633], [4.908, 6.128, 21.16], [1.019, 5.755, 16.044], [3.159, 8.791, 22.254], [6.668, 7.544, 20.675], [3.161, 7.537, 20.671], [3.16, 10.261, 20.863], [4.902, 4.689, 22.692], [3.549, 6.787, 16.905], [4.57, 9.019, 18.7], [1.407, 7.495, 22.619], [4.978, 6.438, 19.007], [3.102, 7.681, 18.609], [8.161, 5.276, 16.855], [8.417, 7.5, 22.632], [6.657, 5.016, 20.878], [1.492, 8.876, 18.231], [8.406, 0.884, 21.155], [1.407, 6.123, 21.153], [2.598, 6.668, 15.015], [4.901, 2.246, 22.637], [4.836, 1.267, 19.007], [4.913, 7.496, 22.63], [8.407, 4.694, 22.688], [10.156, 5.01, 20.867], [6.834, 4.386, 18.145], [6.663, 8.793, 22.26], [10.153, 3.54, 22.259], [1.409, 9.937, 22.674], [5.491, 2.933, 13.824], [1.876, 6.996, 12.025], [3.608, 7.117, 13.212], [5.413, 4.579, 14.291], [4.768, 10.466, 17.432], [1.307, 2.726, 13.467], [9.984, 7.891, 18.804], [9.44, 5.28, 12.786], [8.737, 10.43, 14.245], [6.856, 8.33, 15.832], [8.682, 1.347, 15.587], [7.828, 5.879, 13.632], [7.266, 0.694, 13.122], [1.128, 6.172, 13.637]]}, "structure_after_r2SCAN": {"cell_angstrom": [10.5, 10.5, 28.0], "elements": "Si O Si O O O O O O Si O O O O Si Si O Si O Si O O O O Si O Si Si O O Si O O Si Si Si O O O Si O Si O O O Si Si Si Si O O O O O O O O O O O Si Si O O Si O O Si O O O O O O O Hf Hf O O Hf O O O Hf O O Hf O Hf O O Hf O Hf O O Hf Hf O O Hf O O Hf O O O O Hf Hf Hf O O O O O Hf O Hf O O O O O O O O Hf Hf O O O Hf Hf Hf O O O O O O Hf Hf O O Li O Al Li Li Li O Li Al O Li O O", "tags": "00010100001101010001111001111001111101100101001000011001000111011110001111212111112121212121211111221211212122221112212222211211122122121222122211111111111111", "positions_angstrom": [[9.522, 5.212, 6.531], [1.116, 10.161, 7.741], [8.882, 2.516, 6.524], [2.262, 10.244, 12.61], [2.77, 6.05, 5.698], [8.289, 2.94, 12.397], [8.828, 3.955, 5.747], [6.67, 3.954, 9.097], [2.35, 8.626, 5.816], [1.227, 9.735, 6.152], [-0.149, 3.831, 14.536], [1.16, 6.165, 19.042], [7.623, 1.512, 6.257], [4.406, 8.341, 10.109], [9.323, 7.994, 6.47], [3.411, 4.454, 9.257], [2.025, 3.406, 5.436], [4.542, 7.228, 8.981], [2.175, 1.933, 7.486], [2.948, 0.48, 11.373], [8.463, 0.922, 10.776], [0.758, 1.927, 9.566], [2.537, 2.075, 11.55], [5.944, 7.46, 8.163], [6.15, 8.318, 6.783], [4.535, 0.112, 11.383], [0.895, 10.491, 17.808], [10.357, 8.058, 9.48], [2.559, 0.183, 9.78], [8.635, 5.38, 7.898], [1.447, 2.0, 6.029], [6.724, 9.529, 10.313], [6.214, 2.192, 10.985], [4.869, 7.266, 13.309], [9.314, 4.048, 11.839], [1.408, 2.899, 10.713], [1.71, 0.561, 5.308], [4.255, 3.112, 9.523], [5.661, 5.842, 13.157], [3.375, 7.465, 6.266], [9.518, 6.581, 5.688], [7.47, 1.668, 11.858], [7.717, 8.217, 6.363], [4.301, 5.759, 9.617], [3.365, 7.484, 7.892], [2.111, 4.739, 6.412], [10.107, 5.465, 14.395], [8.258, 4.146, 8.874], [6.875, 0.624, 7.423], [3.033, 4.495, 7.708], [9.944, 7.774, 7.976], [5.043, 7.82, 14.81], [0.306, 3.346, 11.802], [5.924, 9.937, 6.875], [8.842, 2.826, 8.122], [9.344, 9.083, 10.14], [4.935, 7.755, 5.811], [0.576, 4.932, 6.91], [10.242, 9.147, 5.782], [0.959, 7.364, 10.267], [8.133, 10.141, 9.872], [5.789, 2.673, 9.53], [5.98, 1.523, 8.415], [5.651, 8.342, 12.361], [5.33, 9.242, 11.084], [8.98, 4.395, 10.282], [6.287, 7.044, 17.09], [1.67, 0.915, 8.639], [10.326, 1.927, 6.152], [8.086, 10.448, 8.268], [2.06, 4.268, 10.129], [8.672, 5.963, 15.07], [1.98, 8.726, 15.192], [7.787, 9.035, 18.538], [0.866, 4.745, 22.708], [2.567, 2.268, 18.498], [7.871, 6.19, 21.178], [2.263, 0.581, 17.028], [7.57, 1.285, 18.918], [7.738, 10.601, 17.239], [8.997, 6.216, 18.119], [1.031, 0.967, 19.103], [6.114, 2.354, 20.702], [0.162, 5.097, 17.698], [0.859, 2.301, 22.645], [6.209, 1.626, 16.762], [2.614, 3.597, 22.284], [7.607, 9.389, 15.436], [6.116, 3.604, 22.288], [3.949, 3.63, 17.88], [4.369, 9.996, 22.704], [4.613, 5.367, 17.158], [9.613, 7.597, 20.687], [2.4, 10.523, 14.658], [9.086, 3.845, 16.967], [1.069, 3.241, 17.49], [10.037, 2.324, 15.912], [6.05, 1.409, 14.744], [6.119, 10.324, 20.891], [7.872, 10.002, 22.702], [5.989, 2.52, 18.558], [2.619, 5.068, 20.892], [-0.51, 0.417, 17.087], [5.877, 8.269, 18.711], [9.615, 10.323, 20.881], [3.626, 5.111, 15.122], [2.614, 2.347, 20.696], [6.072, 4.846, 15.73], [4.369, 0.938, 21.182], [9.619, 8.851, 22.27], [0.866, 0.935, 21.17], [9.608, 2.351, 20.69], [5.782, 9.618, 17.123], [4.32, 0.463, 14.804], [0.953, 1.406, 14.713], [7.867, 2.309, 22.654], [4.369, 6.186, 21.181], [0.607, 5.852, 15.944], [2.62, 8.849, 22.274], [6.129, 7.602, 20.696], [2.622, 7.595, 20.692], [2.621, 10.32, 20.884], [4.363, 4.748, 22.712], [3.051, 6.752, 16.925], [4.026, 9.031, 18.806], [0.868, 7.554, 22.64], [4.463, 6.45, 19.014], [2.581, 7.704, 18.621], [7.741, 5.344, 16.838], [7.878, 7.558, 22.653], [6.118, 5.075, 20.899], [0.99, 8.932, 18.189], [7.867, 0.942, 21.176], [0.868, 6.182, 21.174], [2.31, 6.764, 14.958], [4.362, 2.304, 22.658], [4.346, 1.31, 19.001], [4.374, 7.555, 22.651], [7.868, 4.752, 22.709], [9.618, 5.069, 20.888], [6.443, 4.439, 18.182], [6.124, 8.852, 22.28], [9.614, 3.598, 22.28], [0.87, 9.996, 22.695], [5.426, 2.975, 13.87], [1.652, 7.004, 12.035], [3.287, 7.103, 13.076], [5.102, 4.606, 14.307], [4.183, 10.452, 17.566], [1.099, 2.861, 13.559], [9.43, 8.027, 18.805], [9.228, 5.336, 12.755], [8.485, 10.422, 14.235], [6.232, 8.44, 15.882], [8.328, 1.48, 15.388], [7.586, 5.925, 13.502], [7.077, 0.692, 13.056], [0.811, 6.305, 13.627]]}, "run_times": ["melt and quench of 2 cells with the learned potential PET-MAD, 64 runs (158 atoms): 1,994 to 8,509 s each on 4 vCPUs (AMD EPYC, Intel Xeon).", "r²SCAN relaxation, 126 runs (158 atoms): 89 to 1,089 s each on 16 vCPUs (AMD EPYC, Intel Xeon).", "HSE06 single point, 4 runs (158 atoms): 384 to 628 s each on 16 vCPUs (AMD EPYC, Intel Xeon)."]}